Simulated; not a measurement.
{"formula": "NaNdP4O12", "space_group": "P2_1/c", "property": "band gap", "method": {"name": "HSE06, without phonons or spin–orbit coupling", "program": "our DFT code"}, "notes": ["Real 4f levels can lie within the gap, and absorb light below it.", "Coordinates of k are in the reciprocal axes of the conventional cell.", "The remaining notes are on the crystal's structure and ground state.", "Nd is calculated as trivalent, with its 4f electrons held in the core, so their moment and levels are left out. Its PAW file is pslibrary's, regenerated with an added f projector that was set by agreement with VASP."], "values": {"band_gap_eV": 7.68, "gap_type": "direct", "valence_top_at": "Γ", "conduction_bottom_at": "Γ", "least_direct_gap_eV": 7.68}, "structure": {"cell": {"a": 7.22, "b": 13.135, "c": 12.243, "beta": 125.62}, "sites": [["Na", "4e", 0.0645, 0.2215, 0.0652], ["Nd", "4e", 0.4619, 0.2176, 0.9763], ["P", "4e", 0.006, 0.6005, 0.2579], ["P", "4e", 0.1167, 0.6147, 0.7351], ["P", "4e", 0.3393, 0.6283, 0.1944], ["P", "4e", 0.4249, 0.0895, 0.6966], ["O", "4e", 0.0755, 0.5137, 0.7888], ["O", "4e", 0.0891, 0.1455, 0.8988], ["O", "4e", 0.0955, 0.6238, 0.1687], ["O", "4e", 0.19, 0.6071, 0.4051], ["O", "4e", 0.2001, 0.1651, 0.2928], ["O", "4e", 0.2144, 0.6895, 0.8466], ["O", "4e", 0.3033, 0.5801, 0.7116], ["O", "4e", 0.3182, 0.7108, 0.1041], ["O", "4e", 0.3406, 0.1609, 0.5821], ["O", "4e", 0.348, 0.5224, 0.1328], ["O", "4e", 0.3554, 0.1091, 0.7879], ["O", "4e", 0.4769, 0.1331, 0.159]], "relaxed_in": "r²SCAN", "starting_structure": "a measured one from the Crystallography Open Database"}, "ground_state": {"method": "r²SCAN", "program": "our DFT code", "energy_above_hull_meV_per_atom": 0, "band_gap_eV": 6.51, "magnetic_order_without_4f_moments": "none"}, "notes_on_the_results": {"notes": ["The valence bands are as high at a point near k = (0.3, 0, −0.32), to within 0.01 eV."], "on_the_method": {"known_error": "In our tests on 19 crystals other than halides to which it gave over 6 eV, HSE06 missed the measured gap, mostly an edge of absorption, by 0.65 eV on average, and was usually too narrow."}}, "run_times": {"this_property": ["Our DFT code, HSE06 single point with band energies (72 atoms, 6 k-points, bands at 7 k-points): 9.4 min on 32 vCPUs (AMD EPYC)."]}}